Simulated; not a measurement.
{"formula": "Y2Hf4Al3N3", "space_group": "C2/c", "property": "relaxed structure and formation energy", "method": {"name": "r²SCAN", "program": "dft", "known_error": "On compounds other than oxides and halides in our tests, it missed measured formation enthalpies by 0.06 eV per atom and volumes by 1.6% on average. Its competing phases and elements may have used any of our builds. Put on one zero, their energies agreed within 0.13 meV per atom in nine of ten, but about one magnetic run in fifty ended in another state."}, "notes": ["A learned potential took the relaxation's first steps, and DFT finished it. No distortion of lower symmetry was looked for, except any that an order of spins or orbitals brings, so the crystal may be unstable against one.", "The values with spin–orbit coupling rest on a further run, with no atom moved and the spins started along c. All the others leave it out.", "The hull is built from a list of measured and predicted phases of these elements, in the same method. Most of those were relaxed by a learned potential and then loosely by DFT, which in a few left the potential's cell as it was.", "In our tests the cohesive energies of 22 transition metals missed by 0.4 eV per atom on average, and a compound carries its elements' errors in proportion.", "The states at the Fermi level are averaged over about 0.1 eV.", "A label such as Hf1 counts that element's sites, in the structure's order.", "Our list of phases has no other structure of this formula, so none was compared."], "caution": "Some of these results are doubtful; see the notes after them.", "values": {"formation_energy_eV_per_atom": -1.219, "energy_above_hull_meV_per_atom": 24, "cohesive_energy_eV_per_atom": 6.12, "band_gap_eV": 0.0, "states_at_fermi_level_per_eV_per_atom": 0.38, "unenhanced_sommerfeld_coefficient_mJ_per_K2_per_mol_of_atoms": 0.88, "density_g_per_cm3": 8.4, "volume_Å3_per_atom": 16.72, "magnetic_order": "ferromagnetic", "kind_of_order_is_decided_in_this_method": false, "net_moment_μB_per_formula_unit": 0.43, "formation_energy_with_spin_orbit_eV_per_atom": -1.219, "band_gap_with_spin_orbit_eV": 0.0, "dimensions_of_bonding": 3, "is_polar": false, "nearest_neighbours_Å": {"Hf–N": 2.2, "Y–N": 2.48, "Al–Al": 2.84}, "neighbours": {"Y": "3 N (1 at 2.48 and 2 at 2.49 Å), 8 Hf at 3.25 to 3.35 Å, 6 Al at 3.39 to 3.59 Å and 1 Y at 3.67 Å", "Hf1 and Hf2": "3 N at 2.20 to 2.24 Å, 3 Al at 2.91 to 2.95 Å, 5 Hf at 3.03 to 3.32 Å and 4 Y at 3.25 to 3.35 Å", "Al1 and Al2": "4 Al at 2.84 to 2.85 Å, 4 Hf at 2.91 to 2.95 Å and 4 Y at 3.39 to 3.59 Å", "N1 and N2": "4 Hf at 2.20 to 2.24 Å and 2 Y at 2.48 to 2.49 Å [NHf₄Y₂ octahedron, angles 86 to 97°]"}, "lowest_mixture_of_other_formulas": [{"formula": "Hf3AlN", "space_group": "Cmcm", "share_of_atoms": 0.417, "formation_energy_eV_per_atom": -1.051, "structure_is_from": "the Materials Project"}, {"formula": "YHfN2", "space_group": "R-3m", "share_of_atoms": 0.333, "formation_energy_eV_per_atom": -1.979, "structure_is_from": "Alexandria"}, {"formula": "YAl2", "space_group": "Fd-3m", "share_of_atoms": 0.25, "formation_energy_eV_per_atom": -0.581, "structure_is_from": "the Materials Project"}], "energy_above_that_mixture_meV_per_atom": 24}, "structure": {"cell": {"a": 9.845, "b": 5.683, "c": 14.728, "beta": 103.06}, "sites": [["Y", "8f", 0.0448, 0.082, 0.8899], ["Hf", "8f", 0.1099, 0.408, 0.0814], ["Hf", "8f", 0.2274, 0.4195, 0.4187], ["Al", "4e", 0, 0.432, 0.25], ["Al", "8f", 0.2424, 0.1571, 0.2509], ["N", "4c", 0.25, 0.25, 0], ["N", "8f", 0.0855, 0.2565, 0.4999]], "relaxed_in": "r²SCAN", "before_relaxation": {"source": "a calculated one from the Open Quantum Materials Database", "space_group": "C2/c", "cell": {"a": 9.849, "b": 5.686, "c": 14.753, "beta": 103.04}, "sites": [["Y", "8f", 0.0445, 0.0822, 0.8892], ["Hf", "8f", 0.11, 0.4077, 0.0813], ["Hf", "8f", 0.2272, 0.4195, 0.4187], ["Al", "4e", 0, 0.4308, 0.25], ["Al", "8f", 0.2422, 0.1563, 0.2509], ["N", "4c", 0.25, 0.25, 0], ["N", "8f", 0.0856, 0.2568, 0.5]]}}, "notes_on_the_results": {"notes": ["Through its 3 N, Y shares edges with 1 Y and 2 Hf, and corners with 1 Y (Y–N–Y 180°) and 8 Hf. Through its 3 N, each Hf shares edges with 1 Y and 2 Hf, and corners with 4 Y and 5 Hf (Hf–N–Hf 93 to 180°). That count leaves out Al.", "The formation energy is relative to hcp Y (ferromagnetic in r²SCAN, unlike the real metal; the moments lower that metal by about 40 meV per Y atom), hcp Hf, fcc Al and N₂ molecules.", "The magnetic order is undecided, since no order with opposed spins was tried. DFT often gives a metal weak moments that the real one lacks, so this one's may not be real.", "Its states at the Fermi level have no value with spin–orbit coupling, since the ground state and the further runs with it and without it don't all have the same net moment, which may or may not be the coupling's doing."]}, "run_times": {"relaxation_and_ground_state": ["The learned potential PET-MAD, first guess at the structure, which DFT may not use (24 atoms): 15 s on 4 vCPUs (Intel Xeon).", "r²SCAN single point (24 atoms, 24 k-points, spin-polarised): 73 s on 4 vCPUs (Intel Xeon).", "r²SCAN single point, 4 runs (24 atoms): from 10 s (72 k-points, light settings) to 51 s (243 k-points, spin-polarised) on 16 vCPUs, summing to 1.8 min.", "r²SCAN relaxation (24 atoms, 96 k-points, spin-polarised, 6 steps): 1.7 min on 16 vCPUs (Intel Xeon).", "r²SCAN single point with band energies (24 atoms, 243 k-points, bands at 164 k-points, spin-polarised): 5.2 min on 16 vCPUs (Intel Xeon).", "r²SCAN single point with density of states (24 atoms, 50 k-points, 400-point k-mesh for the density of states, spin-polarised): 34 s on 16 vCPUs (AMD EPYC).", "r²SCAN+SOC single point with density of states (24 atoms, 50 k-points, 400-point k-mesh for the density of states): 2.0 min on 16 vCPUs (AMD EPYC).", "Together these used 3.1 vCPU-hours."]}}